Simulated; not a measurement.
{"formula": "SrIr2Ga3", "space_group": "Cmcm", "property": "Mössbauer parameters", "of": {"nucleus": "193Ir"}, "method": {"name": "r²SCAN", "program": "dft", "known_error": "These runs use's own PAW data, which differ from the ground state's."}, "notes": ["Spin–orbit coupling is left out, which can move the gradients at and beside Ir. In our tests it moved some heavy elements' by next to nothing, and Bi's in Bi₂Se₃ by over half."], "structure": {"cell": {"a": 10.163, "b": 7.833, "c": 5.659}, "sites": [["Sr", "4c", 0, 0.16, 0.25], ["Ir", "8e", 0.2991, 0, 0], ["Ga", "4c", 0, 0.5634, 0.25], ["Ga", "8g", 0.1903, 0.7808, 0.25]], "relaxed_in": "r²SCAN", "starting_structure": "a calculated one from the Open Quantum Materials Database"}, "values": {"sites": {"Ir": {"isomer_shift_mm_per_s": -0.33, "quadrupole_splitting_mm_per_s": -3.34, "Vzz_1e21_V_per_m2": -21.6, "asymmetry": 0.13, "Vzz_axis": "at 47° to its shortest bond (to Ga)"}}}, "ground_state": {"method": "r²SCAN", "program": "dft", "energy_above_hull_meV_per_atom": 0, "magnetic_order": "none"}, "notes_on_the_results": {"notes": ["The parameters are for atoms at rest. Velocities are for the γ ray of 73 keV. The splitting has the sign of eQVzz, for the ground level's tabulated quadrupole moment Q of +751 mb (Stone, IAEA, INDC(NDS)-0833, 2021).", "By Löwdin's projections in the DFT code, Ir's d orbitals hold 8.12 electrons, and dxy + dx²−y² − (dxz + dyz)/2 − dz² is +0.13, with z along the axis of Vzz. These counts move charge from anions to cations, so they compare only between sites with like neighbours, and to about 0.03 electron. A positive imbalance makes Vzz more positive, but uneven p orbitals, which aren't counted, often outweigh it.", "The isomer shift is against Ir metal, from the density at the nucleus by a straight line that is fitted to the measured shifts of 7 sites. So few sites make the known error itself unsure, and five of them are complex ions, which we calculated in salts of our own choice."]}, "run_times": {"this_property": ["r²SCAN single point with electric field gradients (12 atoms, 900 k-points): 2.0 min on 4 vCPUs (Intel Xeon).", "r²SCAN single point with electric field gradients on a coarser k-mesh as a check (12 atoms, 420 k-points): 1.7 min on 4 vCPUs (Intel Xeon).", "r²SCAN single point (12 atoms, 420 k-points): 9 s on 16 vCPUs (AMD EPYC).", "Together these used 17 vCPU-minutes."]}}